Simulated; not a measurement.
{"formula": "BaNiCuAs2", "space_group": "I-4m2", "property": "electric field gradients and quadrupole couplings", "method": {"name": "r²SCAN", "program": "our DFT code", "known_error": "In our tests on 74 crystals, 83 quadrupole couplings of various elements lay typically 10% from the measured ones, and within 25% four times in five, though small ones can be far off."}, "notes": ["The gradients are for atoms at rest. Vzz is the tensor's principal value of largest size. A coupling is the size of eQVzz/h, for the isotope's tabulated quadrupole moment Q (Stone, IAEA, INDC(NDS)-0833, 2021).", "The gradient at Ni is less sure than the known error says. In our repeats of gradients over 0.3 × 10²¹ V/m² that passed our other checks, our DFT code's and VASP's sizes differed by over a quarter at 17 of 48 sites of Ni and 12 of 44 of Ir, against 4% of all others."], "caution": "Some of these results are doubtful; see the notes after them.", "values": {"sites": {"Ba": {"Vzz_1e21_V_per_m2": -2.5, "asymmetry": 0.0, "isotope": "137Ba", "quadrupole_coupling_size_MHz": 14.3, "highest_NQR_line_MHz": 7.13}, "Ni": {"Vzz_1e21_V_per_m2": 0.98, "asymmetry": 0.0, "isotope": "61Ni", "quadrupole_coupling_size_MHz": 3.82, "highest_NQR_line_MHz": 1.91}, "Cu": {"Vzz_1e21_V_per_m2": 1.01, "asymmetry": 0.0, "Vzz_axis": "along c", "isotope": "63Cu", "quadrupole_coupling_size_MHz": 5.36, "highest_NQR_line_MHz": 2.68}, "As": {"Vzz_1e21_V_per_m2": 4.91, "asymmetry": 0.46, "isotope": "75As", "quadrupole_coupling_size_MHz": 36.9, "highest_NQR_line_MHz": 19.1}}}, "structure": {"cell": {"a": 4.147, "c": 11.888}, "sites": [["Ba", "2a", 0, 0, 0], ["Ni", "2c", 0, 0.5, 0.25], ["Cu", "2d", 0, 0.5, 0.75], ["As", "4e", 0, 0, 0.3498]], "relaxed_in": "r²SCAN", "starting_structure": "a calculated one from the Alexandria database"}, "ground_state": {"method": "r²SCAN", "program": "our DFT code", "energy_above_hull_meV_per_atom": 21, "magnetic_order": "none"}, "notes_on_the_results": {"notes": ["By Löwdin's projections, Cu's d orbitals hold 9.69 electrons, and dxy + dx²−y² − (dxz + dyz)/2 − dz² is −0.02, with z along the axis of Vzz. These counts move charge from anions to cations, so they compare only between sites with like neighbours, and to about 0.03 electron. A positive imbalance makes Vzz more positive, but uneven p orbitals, which aren't counted, often outweigh it.", "At Ba, Ni and As, a coarser mesh of k-points may change the gradient by up to a quarter, or by 0.04 × 10²¹ V/m² where it is small."]}, "run_times": {"this_property": ["Our DFT code, r²SCAN single point with electric field gradients, 2 runs (5 atoms): 37 s (1,944 k-points) and 64 s (4,000 k-points) on 4 vCPUs (AMD EPYC).", "Our DFT code, r²SCAN single point (5 atoms, 864 k-points): 29 s on 4 vCPUs (AMD EPYC).", "Together these used 8.7 vCPU-minutes."]}}